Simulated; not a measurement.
{"formula": "Sc4FeIn", "space_group": "C2/c", "property": "plasma frequency and Fermi velocity", "method": {"name": "r²SCAN", "program": "The DFT code and BoltzTraP2 26.3.1", "known_error": "In our tests on 28 metals, its plasma frequencies missed the measured ones by 13% in the median and were mostly too high, most of all in the magnets Fe and FeSn, at 1.7 and 2.6 times the measured."}, "notes": ["BoltzTraP2 interpolated the bands from 632 irreducible k-points. The sums over the Fermi surface are at 300 K, without spin–orbit coupling. The plasma frequency is Drude's, unscreened. All electrons are taken to have one mean free path λ, which isn't calculated. Correlations that make electrons heavier are left out.", "These are the figures of the magnetic order that is given, and can change much with that order.", "The remaining notes are on the crystal's structure and ground state.", "r²SCAN puts the magnetic metals Cr, Fe and Co too low in energy beside many of their compounds, so one that has been made can seem unstable, most of all where that element is among its competing phases.", "r²SCAN can give a metal moments that are too large, or that the real one lacks, and can choose the wrong order."], "caution": "The crystal's structure or ground state is in some doubt; see the notes after the results.", "values": {"plasma_frequency_eV": 1.94, "rms_fermi_velocity_1e5_m_per_s": 1.94, "resistivity_times_mean_free_path_1e-16_ohm_m2": 28.0, "lowest_plasma_frequency_eV": 1.79, "highest_plasma_frequency_eV": 2.15, "resistivity_times_mean_free_path_along_best_axis_1e-16_ohm_m2": 22.6, "resistivity_times_mean_free_path_along_worst_axis_1e-16_ohm_m2": 31.9, "spin_polarisation_of_current_percent": -33}, "structure": {"cell": {"a": 8.257, "b": 12.486, "c": 5.497, "beta": 109.25}, "sites": [["Sc", "8f", 0.1088, 0.1683, 0.0564], ["Sc", "8f", 0.2206, 0.4252, 0.3632], ["Fe", "4e", 0, 0.0009, 0.25], ["In", "4e", 0, 0.6291, 0.25]], "relaxed_in": "r²SCAN", "starting_structure": "a calculated one from the Alexandria database"}, "ground_state": {"method": "r²SCAN", "program": "dft", "energy_above_hull_meV_per_atom": 100, "magnetic_order": "ferrimagnetic", "kind_of_order_is_decided_in_this_method": false}, "notes_on_the_results": {"notes": ["The plasma frequency is 2.15 eV at 12° from c, 1.86 along b and 1.79 at 12° from the normal to the bc plane, with a root mean square of 1.94.", "The resistivity times λ is 22.6 × 10⁻¹⁶ Ω m² at 12° from c, 31.7 along b and 31.9 at 12° from the normal to the bc plane, with a harmonic mean of 28.0.", "The mean plasma frequency is 1.12 eV for the majority spin and 1.58 eV for the minority spin, which add in squares. In these sums the two spins have 0.47 and 0.39 states per eV and atom, with root-mean-square velocities of 1.51 and 2.34 × 10⁵ m/s. With one relaxation time, the current's spin polarisation is 33%, in favour of the minority spin.", "The remaining notes are on the crystal's structure and ground state.", "The magnetic order is undecided, since the lowest states are too close to rank with confidence."]}, "run_times": {"this_property": ["r²SCAN single point with band energies, 5 runs (12 atoms, 320 k-points, spin-polarised): from 57 s (bands at 88 k-points) to 87 s (bands at 320 k-points) on 16 vCPUs (AMD EPYC), summing to 6.3 min.", "BoltzTraP2, band interpolation and Boltzmann transport, 3 runs (12 atoms, 17 bands): from 4 s (88 irreducible k-points) to 7 s (632 irreducible k-points) on 4 vCPUs (AMD EPYC), summing to 17 s.", "Together these used 1.7 vCPU-hours."]}}